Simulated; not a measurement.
{"formula": "As2Te5", "space_group": "C2/m", "property": "phonon spectrum", "method": {"name": "harmonic phonons by finite displacements in r²SCAN+rVV10", "program": "The DFT code for the forces and phonopy 4.13 for the interpolation, with our own scripts for the force constants and sums", "known_error": "In our tests on crystals that r²SCAN makes metals without moments, the entropy at 298 K was typically 2% from the measured one and at worst 13% too low (13 crystals), the highest optical frequency at Γ, without any longitudinal shift, typically 4% and at worst 14% (14), and the zone's boundary wasn't tested."}, "notes": ["The force constants are from frozen waves at 6 distinct wavevectors, on a superlattice that is at least 8 Å across. The softest waves were calculated again with more k-points.", "The electrons are smeared by 0.15 eV, which weakens any anomaly that comes from the Fermi surface.", "The sums over the modes are given whether or not the crystal survives to each temperature, and leave out anharmonicity, thermal expansion and the electrons' part.", "The k-points can move a metal's low modes far: in our tests a denser mesh raised one by half in one metal, and made a large imaginary one real in another.", "An instability that the Fermi surface causes between the calculated wavevectors could be missed, as could a weak one to a uniform strain.", "The Debye temperature is that of a Debye spectrum with the same mean frequency, and can lie far from the usual one, which rests on the sound waves.", "Wavevectors q are in the reciprocal axes of the conventional cell.", "The values leave out spin–orbit coupling."], "caution": "Some of these results are doubtful; see the notes after them.", "values": {"has_imaginary_modes": false, "highest_frequency_cm-1": 207, "optical_frequencies_at_gamma_cm-1": [39, 43, 48, 49, 58, 63, 83, 88, 96, 98, 120, 122, 148, 167, 181, 186, 189, 207], "frequencies_at_zone_boundary_cm-1": {"q = (1, 0, 1/2)": [23, 24, 30, 47, 48, 51, 51, 56, 70, 75, 88, 93, 99, 122, 137, 151, 160, 189, 194, 202, 205], "q = (0, 0, 1/2)": [24, 25, 30, 32, 40, 50, 54, 62, 69, 70, 85, 97, 99, 119, 138, 153, 161, 184, 186, 200, 202], "q = (1, 0, 0)": [28, 30, 34, 38, 41, 46, 49, 53, 56, 79, 92, 96, 98, 124, 125, 150, 166, 186, 192, 197, 207], "q = (1/2, 1/2, 0)": [34, 47, 51, 52, 55, 63, 72, 73, 86, 93, 94, 110, 111, 112, 130, 145, 148, 174, 178, 187, 188], "q = (1/2, 1/2, 1/2)": [38, 47, 47, 52, 57, 66, 73, 76, 85, 86, 94, 110, 111, 114, 126, 161, 161, 171, 172, 187, 188]}, "dispersion_cm-1": {"(ζ, 0, 0)": {"ζ = 0": [0, 0, 0, 39, 43, 48, 49, 58, 63, 83, 88, 96, 98, 120, 122, 148, 167, 181, 186, 189, 207], "ζ = 1/4*": [8, 9, 15, 39, 39, 46, 48, 60, 62, 83, 88, 97, 98, 121, 123, 148, 167, 181, 188, 191, 207], "ζ = 1/2*": [15, 18, 29, 38, 40, 43, 47, 58, 61, 83, 90, 97, 98, 123, 123, 149, 167, 182, 190, 194, 207], "ζ = 3/4*": [23, 26, 36, 39, 39, 45, 46, 54, 59, 81, 91, 96, 98, 124, 124, 150, 166, 185, 191, 197, 207], "ζ = 1": [28, 30, 34, 38, 41, 46, 49, 53, 56, 79, 92, 96, 98, 124, 125, 150, 166, 186, 192, 197, 207]}, "(0, ζ, 0)": {"ζ = 0": [0, 0, 0, 39, 43, 48, 49, 58, 63, 83, 88, 96, 98, 120, 122, 148, 167, 181, 186, 189, 207], "ζ = 1/4*": [16, 30, 45, 49, 51, 59, 64, 77, 77, 82, 92, 101, 102, 121, 133, 151, 161, 177, 177, 185, 187], "ζ = 1/2*": [31, 39, 50, 53, 61, 66, 68, 76, 86, 90, 96, 109, 111, 113, 130, 146, 147, 174, 177, 184, 191], "ζ = 3/4*": [31, 41, 44, 47, 47, 58, 66, 71, 80, 85, 92, 99, 103, 122, 134, 154, 161, 178, 179, 190, 193], "ζ = 1": [28, 30, 34, 38, 41, 46, 49, 53, 56, 79, 92, 96, 98, 124, 125, 150, 166, 186, 192, 197, 207]}, "(0, 0, ζ)": {"ζ = 0": [0, 0, 0, 39, 43, 48, 49, 58, 63, 83, 88, 96, 98, 120, 122, 148, 167, 181, 186, 189, 207], "ζ = 1/8*": [7, 9, 11, 39, 42, 46, 52, 60, 62, 81, 87, 96, 98, 122, 122, 149, 166, 182, 186, 191, 207], "ζ = 1/4*": [14, 17, 20, 40, 41, 42, 57, 61, 63, 78, 86, 97, 99, 121, 128, 151, 165, 183, 186, 193, 206], "ζ = 3/8*": [21, 24, 25, 37, 40, 46, 57, 60, 67, 74, 86, 97, 99, 119, 135, 152, 162, 183, 186, 197, 204], "ζ = 1/2": [24, 25, 30, 32, 40, 50, 54, 62, 69, 70, 85, 97, 99, 119, 138, 153, 161, 184, 186, 200, 202]}}, "density_of_states": {"bin_width_cm-1": 20, "percent_of_modes": [1, 9, 18, 14, 14, 8, 6, 6, 9, 13, 1]}, "mean_frequency_cm-1": 103, "mean_frequency_by_element_cm-1": {"As": 136, "Te": 89}, "debye_temperature_of_the_mean_frequency_K": 197, "widest_gap_cm-1": 0, "zero_point_energy_meV_per_atom": 19.1, "vibrational_free_energy_meV_per_atom": {"50 K": 17, "100 K": 9, "200 K": -23, "298 K": -66, "600 K": -243, "1000 K": -537}, "vibrational_entropy_J_per_K_mol_atoms": {"50 K": 10.0, "100 K": 21.9, "200 K": 37.4, "298 K": 46.9, "600 K": 64.1, "1000 K": 76.8}, "isochoric_heat_capacity_J_per_K_mol_atoms": {"50 K": 13.5, "100 K": 20.3, "200 K": 23.6, "298 K": 24.3, "600 K": 24.8, "1000 K": 24.9}, "isochoric_specific_heat_at_298_K_J_per_g_K": 0.216, "mean_on_site_force_constant_N_per_m": {"As": 97, "Te": 76}, "rms_displacement_along_one_axis_at_298_K_Å": null, "rms_displacement_along_one_axis_at_0_K_Å": null, "rms_displacement_by_axis_at_298_K_Å": null}, "structure": {"cell": {"a": 14.142, "b": 4.037, "c": 8.481, "beta": 115.83}, "sites": [["As", "4i", 0.2816, 0, 0.1531], ["Te", "2a", 0, 0, 0], ["Te", "4i", 0.2174, 0, 0.6366], ["Te", "4i", 0.5132, 0, 0.7489]], "relaxed_in": "r²SCAN+rVV10", "starting_structure": "a calculated one from the Open Quantum Materials Database"}, "ground_state": {"method": "r²SCAN+rVV10", "program": "dft", "energy_above_hull_meV_per_atom": 46, "magnetic_order": "none"}, "notes_on_the_results": {"notes": ["No mode is imaginary at the wavevectors that were calculated. Between them the interpolation dips to 4i cm⁻¹ in a few modes, which is probably its own error.", "The zone's boundary is listed only where a wave doubles the cell. The softest mode there has 97% of its kinetic energy on Te. Te moves furthest.", "The spectrum has no gap wider than 6 cm⁻¹.", "The displacements are unsettled and may be far off, and the sums at 50 to 200 K are less sure than the rest, since they rest on the longest waves, which the interpolation makes too soft.", "It's calculated as a metal, without LO–TO splitting, so if the real crystal has a gap, the top of each band of modes may be too low.", "The dispersion's lines are in the reciprocal axes of the conventional cell, and run from Γ up to the wave that doubles the primitive cell. A point with * is interpolated, which is least sure for the lowest branches, and can make a real mode imaginary. On a superlattice under 10 Å across, a low mode with * can be off by half or more, as one was in our test of HfVGe. Here the interpolation may well make the lowest modes too soft.", "The remaining notes are on the crystal's structure and ground state.", "The crystal's relaxation moved far from the starting structure.", "The ground state's bands, in r²SCAN+rVV10, touch or overlap only slightly, and that functional can close a real gap."]}, "run_times": {"this_property": ["r²SCAN+rVV10 single point, 82 runs: from 18 s (7 atoms, 480 k-points) to 1.7 min (14 atoms, 480 k-points) on 16 vCPUs (AMD EPYC), summing to 81 min.", "phonopy, phonon spectrum and thermal properties from given force constants (7 atoms): 1 s on 4 vCPUs (AMD EPYC).", "phonopy, phonon density of states from given force constants (7 atoms): 1 s on 4 vCPUs (AMD EPYC).", "phonopy, phonon dispersion from given force constants (7 atoms): 1 s on 4 vCPUs (AMD EPYC).", "Together these used 22 vCPU-hours."]}}